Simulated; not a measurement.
{"formula": "Sc4CSe2", "space_group": "Cmmm", "property": "plasma frequency and Fermi velocity", "method": {"name": "r²SCAN", "program": "The DFT code and BoltzTraP2 26.3.1", "known_error": "In our tests on 28 metals, its plasma frequencies missed the measured ones by 13% in the median and were mostly too high, most of all in the magnets Fe and FeSn, at 1.7 and 2.6 times the measured."}, "notes": ["BoltzTraP2 interpolated the bands from 595 irreducible k-points. The sums over the Fermi surface are at 300 K, without spin–orbit coupling. The plasma frequency is Drude's, unscreened. All electrons are taken to have one mean free path λ, which isn't calculated. Correlations that make electrons heavier are left out."], "structure": {"cell": {"a": 7.6, "b": 10.52, "c": 3.625}, "sites": [["Sc", "4g", 0.2995, 0, 0], ["Sc", "4j", 0, 0.286, 0.5], ["C", "2c", 0.5, 0, 0.5], ["Se", "4e", 0.25, 0.25, 0]], "relaxed_in": "r²SCAN", "starting_structure": "a calculated one from the Alexandria database"}, "values": {"plasma_frequency_eV": 2.98, "rms_fermi_velocity_1e5_m_per_s": 3.25, "resistivity_times_mean_free_path_1e-16_ohm_m2": 19.4, "lowest_plasma_frequency_eV": 2.15, "highest_plasma_frequency_eV": 4.0, "resistivity_times_mean_free_path_along_best_axis_1e-16_ohm_m2": 11.3, "resistivity_times_mean_free_path_along_worst_axis_1e-16_ohm_m2": 36.2}, "ground_state": {"method": "r²SCAN", "program": "dft", "energy_above_hull_meV_per_atom": 87, "magnetic_order": "none"}, "notes_on_the_results": {"notes": ["The plasma frequency is 4.00 eV along c, 2.46 along b and 2.15 along a, with a root mean square of 2.98. On their own k-mesh, these sums have 0.67 states per eV and atom at the Fermi level.", "The resistivity times λ is 11.3 × 10⁻¹⁶ Ω m² along c, 26.3 along b and 36.2 along a, with a harmonic mean of 19.4."]}, "run_times": {"this_property": ["r²SCAN single point with band energies (7 atoms, 324 k-points, bands at 96 k-points): 16 s on 4 vCPUs (AMD EPYC).", "r²SCAN single point with band energies, 4 runs (7 atoms, 324 k-points): from 8 s to 13 s (both of those: bands at 320 k-points) on 16 vCPUs (AMD EPYC), summing to 42 s.", "BoltzTraP2, band interpolation and Boltzmann transport, 3 runs (7 atoms, 4 bands): from 4 s (96 irreducible k-points) to 4 s (595 irreducible k-points) on 4 vCPUs (AMD EPYC), summing to 12 s.", "Together these used 13 vCPU-minutes."]}}